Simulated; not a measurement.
{"formula": "Tl2YNpCl8", "space_group": "P2/m", "property": "magnetic ground state among collinear orders", "method": {"name": "r²SCAN+rVV10", "program": "dft", "known_error": "On compounds of Ce, Yb and the actinides in our tests, it told rightly whether a magnet has a net moment or is an antiferromagnet in 29 of 41, and gave moments to 30 of 43 that have no magnetic order."}, "notes": ["The moments are spins alone, and a site's is that within a sphere whose radius is about 0.4 of its atom's shortest bond.", "A partly filled 5f shell has several states in r²SCAN, and a calculation can end in one that is up to 0.1 eV per atom above the lowest, with another gap and another ranking of the magnetic orders.", "The moments on neptunium are the spins alone, without the orbital moment, which opposes the spin and is usually as large or larger. The real moments on neptunium, and their order, may be quite different, or they may vanish.", "r²SCAN puts the filled 5f levels of neptunium too high and the empty ones too low, so the real gap may be much wider than r²SCAN's, as it was by 1.5 to 2 eV in our tests of three dioxides. The ground state leaves out spin–orbit coupling, which may narrow its gap."], "caution": "Some of these results are doubtful; see the notes after them.", "structure": {"cell": {"a": 6.066, "b": 8.303, "c": 7.623, "beta": 89.01}, "sites": [["Tl", "2i", 0, 0.2429, 0], ["Y", "1g", 0.5, 0, 0.5], ["Np", "1h", 0.5, 0.5, 0.5], ["Cl", "2m", 0.2942, 0, 0.2065], ["Cl", "2n", 0.2777, 0.5, 0.1971], ["Cl", "4o", 0.2484, 0.242, 0.6224]], "relaxed_in": "r²SCAN+rVV10", "starting_structure": "a calculated one from the Alexandria database"}, "values": {"magnetic_order": "ferromagnetic", "kind_of_order_is_decided_in_this_method": false, "net_moment_μB_per_formula_unit": 4.0, "magnetisation_T": 0.12, "site_moments_μB": {"Np": 3.66}, "list_of_orders": [{"order": "spins opposed in all of the Np–Np pairs at 6.06 Å, all at 7.61 Å and all at 8.34 Å", "energy_meV_per_magnetic_atom": -0.1}, {"order": "spins opposed in all of the Np–Np pairs at 6.06 Å, none at 7.61 Å and all at 8.34 Å", "energy_meV_per_magnetic_atom": -0.1}, {"order": "spins opposed in all of the Np–Np pairs at 6.06 Å, all at 7.61 Å and none at 8.34 Å", "energy_meV_per_magnetic_atom": 0.0}, {"order": "parallel spins", "energy_meV_per_magnetic_atom": 0}]}, "ground_state": {"method": "r²SCAN+rVV10", "program": "dft", "energy_above_hull_meV_per_atom": 115}, "notes_on_the_results": {"notes": ["By their coarse meshes of k-points, the list's energies can be several meV off.", "The lowest orders that were compared lie within 1 meV per magnetic atom of each other, so in this method the crystal would order only below about 10 K, if at all, unless other pairs of spins couple more strongly.", "The magnetic order is undecided, since the lowest states are too close to rank with confidence. One of them has opposed spins and no net moment, and the values are for another.", "This is the lowest state found from 12 collinear starts. The list's distances and energies, per Np, are from rougher runs with fewer k-points, on the structure relaxed from parallel spins. With the two compared states relaxed and with the full k-points, the best other state lies within 0.1 meV per Np of it. The gap depends on the order: in r²SCAN+rVV10 and on the same k-points, another state, with opposed spins and no net moment, has a gap that is 0.07 eV wider. The list leaves out further states, from +0.2 up.", "Its bands and formation energy have no values with spin–orbit coupling, since the further runs for that didn't find the crystal's gap again, even without the coupling.", "The sizes of their spin moments in μB with the coupling, and in brackets without it, are: Np 3.52 (3.66), net 3.87 (4.00) per formula unit."]}}